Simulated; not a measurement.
{"formula": "CaMnTi(PO4)3", "space_group": "Cc", "property": "dielectric response", "method": {"name": "r²SCAN+U (U = 1.7 eV on Mn and 1.4 eV on Ti) finite displacements for the vibrations and the Born charges, by forces and Berry phases, and HSE06 perturbation theory for the electronic permittivity, at 0 K, in its magnetic order", "program": "dft", "known_error": "In our tests of this method on magnetic insulators in which HSE06 gave a value, most of them with a U, the electronic permittivity was typically 5% from the measured one (12 crystals, whose mean errors reached 10%), and the static one typically 7% (15, many measured at room temperature, whose mean errors reached 21%)."}, "notes": ["Perturbation theory here doesn't take r²SCAN with spin, so the electronic permittivity is HSE06's, on the same structure.", "The indices and the reflectance, at normal incidence, hold well below the gap and above the vibrations, and the polarisability is by Clausius and Mossotti's relation. A single permittivity is a mean over directions, and the single index and the reflectance follow from the mean electronic permittivity. The principal indices are listed lowest first, and the birefringence is their spread.", "Tensors have x along a and y in the plane of a and b, and a Born tensor is that of the atom at its site's listed position, with a row for each direction of the field. An element's sites are numbered in the structure's order.", "The listed frequencies are harmonic, at Γ and transverse, with each degenerate set given once. Stability away from Γ wasn't calculated.", "The static permittivity is for a cell that keeps its shape, so it leaves out any part from a piezoelectric strain.", "The remaining notes are on the crystal's structure and ground state.", "In our tests on oxides, the gap in r²SCAN with a U missed measured ones by 0.5 eV on average, and was about as often too wide as too narrow.", "r²SCAN+U can choose the wrong magnetic order, or give one to a crystal that really has none.", "With a U, an order of the d orbitals can distort a crystal far more than it really does."], "caution": "Some of these results are doubtful; see the notes after them.", "structure": {"cell": {"a": 14.721, "b": 8.629, "c": 8.736, "beta": 123.98}, "sites": [["Ca", "4a", 0, 0.2443, 0], ["Mn", "4a", 0.1394, 0.2443, 0.4341], ["Ti", "4a", 0.3457, 0.2515, 0.0526], ["P", "4a", 0.0957, 0.3924, 0.7338], ["P", "4a", 0.2445, 0.0448, 0.2479], ["P", "4a", 0.3866, 0.3956, 0.7403], ["O", "4a", 0.0032, 0.3118, 0.7381], ["O", "4a", 0.083, 0.4335, 0.2304], ["O", "4a", 0.0902, 0.3471, 0.5607], ["O", "4a", 0.1673, 0.1537, 0.2646], ["O", "4a", 0.1719, 0.0385, 0.5678], ["O", "4a", 0.2027, 0.3343, 0.9118], ["O", "4a", 0.2834, 0.3355, 0.5692], ["O", "4a", 0.3079, 0.064, 0.917], ["O", "4a", 0.3319, 0.145, 0.2486], ["O", "4a", 0.3928, 0.3554, 0.9187], ["O", "4a", 0.393, 0.4255, 0.2392], ["O", "4a", 0.4836, 0.3268, 0.7438]], "relaxed_in": "r²SCAN+U (U = 1.7 eV on Mn and 1.4 eV on Ti)", "starting_structure": "a calculated one from the Materials Project"}, "values": {"static_permittivity": 10.9, "electronic_permittivity": 3.19, "ionic_permittivity": 7.67, "refractive_index": 1.78, "principal_refractive_indices": [1.768, 1.784, 1.803], "birefringence": 0.035, "reflectance_below_the_gap": 0.079, "electronic_polarisability_Å3_per_formula_unit": 23.2, "static_permittivity_tensor": [[11.3, 0, 0.1], [0, 11.1, 0], [0.1, 0, 10.1]], "electronic_permittivity_tensor": [[3.21, 0, -0.03], [0, 3.13, 0], [-0.03, 0, 3.22]], "born_charges_e": [{"site": "Ca", "mean": 2.58, "tensor": [[2.22, 0.17, -0.02], [-0.08, 2.32, 0.14], [0.01, -0.1, 3.2]]}, {"site": "Mn", "mean": 3.66, "tensor": [[3.84, 0.09, -0.12], [-0.25, 3.38, 0.31], [-0.33, 0.22, 3.78]]}, {"site": "Ti", "mean": 5.69, "tensor": [[5.67, 0.02, 0.08], [0.18, 5.67, 0.22], [0.04, -0.12, 5.74]]}, {"site": "P1", "mean": 4.39, "tensor": [[4.92, -0.05, 0.11], [-0.32, 3.9, 0.12], [0.69, 0.18, 4.35]]}, {"site": "P2", "mean": 4.28, "tensor": [[4.59, -0.04, 0.23], [-0.14, 4.72, -0.96], [-1.17, -0.43, 3.53]]}, {"site": "P3", "mean": 4.35, "tensor": [[4.61, 0.28, -0.5], [0.45, 4.53, -0.04], [0.14, -0.93, 3.93]]}, {"site": "O1", "mean": -2.27, "tensor": [[-3.46, -0.99, -0.67], [-0.68, -1.38, -0.19], [-0.82, -0.33, -1.98]]}, {"site": "O2", "mean": -1.94, "tensor": [[-1.24, -0.43, 0.02], [-0.25, -2.99, 0.09], [-0.06, 0.34, -1.59]]}, {"site": "O3", "mean": -1.97, "tensor": [[-2.18, 0.49, 1.24], [0.82, -1.29, -0.81], [1.12, -0.54, -2.44]]}, {"site": "O4", "mean": -2.04, "tensor": [[-2.67, 1.06, 0.36], [1.33, -1.89, -0.11], [0.87, -0.3, -1.55]]}, {"site": "O5", "mean": -1.75, "tensor": [[-1.27, -0.09, -0.14], [-0.09, -2.02, 0.65], [0.09, 0.8, -1.98]]}, {"site": "O6", "mean": -2.22, "tensor": [[-2.64, 0.86, -1.54], [0.69, -1.38, 0.66], [-1.51, 0.83, -2.65]]}, {"site": "O7", "mean": -1.86, "tensor": [[-1.9, -0.65, -0.93], [-0.7, -1.53, -0.67], [-0.88, -0.44, -2.15]]}, {"site": "O8", "mean": -2.2, "tensor": [[-1.06, 0.01, -0.05], [0, -3.29, -1.95], [0.11, -1.49, -2.25]]}, {"site": "O9", "mean": -2.24, "tensor": [[-2.72, -1.21, 0.5], [-1.25, -2.05, 0.47], [0.85, 0.6, -1.94]]}, {"site": "O10", "mean": -2.2, "tensor": [[-2.52, -0.91, 1.5], [-1.03, -1.64, 0.91], [1.31, 0.86, -2.44]]}, {"site": "O11", "mean": -2.28, "tensor": [[-1.17, 0.46, 0.17], [0.32, -3.71, -0.68], [0.08, -1.04, -1.95]]}, {"site": "O12", "mean": -2.0, "tensor": [[-3.02, 0.91, -0.24], [0.55, -1.36, -0.06], [-0.54, 0.34, -1.61]]}], "infrared_active_frequencies_cm-1": [38, 68, 76, 91, 93, 102, 115, 121, 126, 131, 141, 142, 151, 159, 168, 172, 176, 177, 179, 180, 190, 197, 199, 203, 212, 216, 224, 230, 234, 239, 239, 256, 258, 261, 270, 274, 275, 282, 299, 300, 305, 312, 316, 318, 346, 347, 356, 357, 360, 364, 372, 379, 388, 413, 422, 425, 428, 431, 435, 448, 449, 466, 467, 524, 525, 531, 532, 539, 544, 546, 548, 554, 558, 570, 575, 630, 643, 644, 664, 669, 691, 921, 928, 936, 938, 968, 972, 975, 989, 993, 1007, 1012, 1022, 1035, 1039, 1060, 1088, 1098, 1100, 1106, 1129, 1134, 1154, 1193, 1196], "permittivity_that_each_adds": [0.0, 0.06, 0.0, 0.0, 0.08, 0.0, 0.1, 0.01, 0.33, 0.02, 0.03, 0.44, 0.0, 0.0, 0.01, 0.01, 0.04, 0.05, 0.01, 0.05, 0.01, 0.02, 0.03, 0.02, 0.03, 0.05, 0.03, 0.08, 0.15, 0.34, 0.12, 0.05, 0.25, 0.31, 0.03, 0.01, 0.06, 0.01, 0.06, 0.07, 0.16, 0.33, 0.46, 0.9, 0.09, 0.4, 0.06, 0.45, 0.0, 0.39, 0.01, 0.16, 0.02, 0.02, 0.0, 0.03, 0.02, 0.02, 0.02, 0.0, 0.0, 0.0, 0.01, 0.0, 0.0, 0.0, 0.0, 0.0, 0.0, 0.0, 0.0, 0.0, 0.01, 0.0, 0.02, 0.07, 0.0, 0.0, 0.0, 0.01, 0.0, 0.18, 0.05, 0.16, 0.01, 0.1, 0.14, 0.01, 0.02, 0.04, 0.0, 0.02, 0.02, 0.01, 0.05, 0.0, 0.01, 0.0, 0.05, 0.03, 0.0, 0.04, 0.0, 0.0, 0.07], "other_optical_frequencies_cm-1": [], "highest_polar_longitudinal_frequency_cm-1": 1260}, "ground_state": {"method": "r²SCAN+U", "program": "dft", "energy_above_hull_meV_per_atom": 15, "magnetic_order": "ferromagnetic"}, "notes_on_the_results": {"notes": ["Of the 7.67 that the ions add to the mean permittivity, 0.90 comes from the vibration at 318 cm⁻¹ (kinetic energy 60% O and 26% Ti). The lowest vibration that adds 0.1 or more is at 126 cm⁻¹ (58% Ca and 35% O), and adds 0.33. The polar vibrations' mean frequency, weighted by what each adds and taken over inverse squares, is 243 cm⁻¹. That leaves out those under 93 cm⁻¹, which together add only 0.07.", "The lowest optical vibration's kinetic energy is 98% O, and the highest one's 67% O and 33% P.", "The stiffness against its softest strain is too small, or too uncertain, to tell whether the structure is mechanically stable.", "Where the gap without exact exchange is narrow or closed, as it is here, HSE06's electronic permittivity can be far off.", "For comparison, the crystal was relaxed again and calculated wholly in PBEsol, with a U of 3.9 eV on Mn. Its volume there is 0.1% larger. Its gap on the k-mesh is then 0.81 eV. That gives a mean electronic permittivity of 4.05 and a static one of 12.5, with the lowest vibration at 40 cm⁻¹. That relaxation, and any run in PBEsol with phonons or Berry phases, count in this record's times, but not in its values.", "The remaining notes are on the crystal's structure and ground state.", "The crystal's relaxation began in space group R3c with 36 atoms in the primitive cell, and didn't keep that symmetry.", "The gap depends on the magnetic order: on the k-points of the final runs in r²SCAN+U, an order with opposed spins at +3.6 meV per Mn has a gap about 0.4 eV wider than the given order's."]}, "run_times": {"this_property": ["r²SCAN+U finite-difference Γ-point phonons with their ground state (36 atoms, 48 k-points, spin-polarised): 30 min on 16 vCPUs (AMD EPYC).", "r²SCAN+U single point with Berry-phase polarisation, 109 runs (36 atoms, 5×5×5 k-mesh, spin-polarised): 58 s to 6.1 min each on 16 vCPUs, summing to 4.6 h.", "HSE06 single point (36 atoms, 24 k-points, spin-polarised): 8.9 min on 16 vCPUs (AMD EPYC).", "HSE06 DFPT permittivity and Born charges with their ground state (36 atoms, 24 k-points, further k-points of its own for the field's response, spin-polarised): 19 min on 32 vCPUs (Intel Xeon).", "PBEsol+U single point, 2 runs (36 atoms, 24 k-points, spin-polarised): 75 to 78 s each on 4 vCPUs (Intel Xeon).", "PBEsol+U single point, 2 runs (36 atoms, spin-polarised): 35 s (128 k-points) and 72 s (96 k-points) on 16 vCPUs.", "PBEsol+U search for the lowest filling of the orbitals (36 atoms, 6 k-points, spin-polarised, light settings): 44 s on 4 vCPUs (Intel Xeon).", "PBEsol+U relaxation (36 atoms, 48 k-points, spin-polarised, 8 steps): 54 s on 16 vCPUs (Intel Xeon).", "PBEsol+U single point with band energies, 2 runs (36 atoms, 96 k-points, spin-polarised): 71 s (bands at 5 k-points) and 4.2 min (bands at 86 k-points) on 16 vCPUs (Intel Xeon).", "PBEsol+U DFPT Γ-point phonons, permittivity and Born charges with their ground state (36 atoms, 48 k-points, further k-points of its own for the field's response, spin-polarised): 23 min on 16 vCPUs (Intel Xeon).", "Together these used 103 vCPU-hours."]}}